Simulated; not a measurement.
{"formula": "Sr4InP", "space_group": "C2/c", "property": "plasma frequency and Fermi velocity", "method": {"name": "r²SCAN", "program": "The DFT code and BoltzTraP2 26.3.1", "known_error": "In our tests on 28 metals, its plasma frequencies missed the measured ones by 13% in the median and were mostly too high, most of all in the magnets Fe and FeSn, at 1.7 and 2.6 times the measured."}, "notes": ["BoltzTraP2 interpolated the bands from 366 irreducible k-points. The sums over the Fermi surface are at 300 K, without spin–orbit coupling. The plasma frequency is Drude's, unscreened. All electrons are taken to have one mean free path λ, which isn't calculated. Correlations that make electrons heavier are left out.", "These are the figures of the magnetic order that is given, and can change much with that order."], "caution": "Some of these results are doubtful; see the notes after them.", "values": {"plasma_frequency_eV": 0.94, "rms_fermi_velocity_1e5_m_per_s": 2.46, "resistivity_times_mean_free_path_1e-16_ohm_m2": 160, "lowest_plasma_frequency_eV": 0.8, "highest_plasma_frequency_eV": 1.15, "resistivity_times_mean_free_path_along_best_axis_1e-16_ohm_m2": 119, "resistivity_times_mean_free_path_along_worst_axis_1e-16_ohm_m2": 199, "spin_polarisation_of_current_percent": 79}, "structure": {"cell": {"a": 9.018, "b": 13.798, "c": 7.593, "beta": 105.1}, "sites": [["Sr", "8f", 0.1019, 0.1589, 0.0247], ["Sr", "8f", 0.2075, 0.4268, 0.4437], ["In", "4e", 0, 0.6394, 0.25], ["P", "4e", 0, 0.0044, 0.25]], "relaxed_in": "r²SCAN", "starting_structure": "a calculated one from the Alexandria database"}, "ground_state": {"method": "r²SCAN", "program": "dft", "energy_above_hull_meV_per_atom": 60, "magnetic_order": "ferrimagnetic", "kind_of_order_is_decided_in_this_method": false}, "notes_on_the_results": {"notes": ["The plasma frequency is 1.15 eV at 5° from the normal to the ab plane, 0.83 along b and 0.80 at 5° from a, with a root mean square of 0.94.", "The resistivity times λ is 119 × 10⁻¹⁶ Ω m² at 2° from the normal to the ab plane, 189 along b and 199 at 2° from a, with a harmonic mean of 160.", "The mean plasma frequency is 0.30 eV for the spin of the positive moments and 0.89 eV for the spin of the negative moments, which add in squares. In these sums the two spins have 0.01 and 0.20 states per eV and atom, with root-mean-square velocities of 3.15 and 2.40 × 10⁵ m/s. With one relaxation time, the current's spin polarisation is 79%, in favour of the spin of the negative moments.", "In this method it has few carriers, whose number rests on a slight overlap of the bands, so these figures are only rough.", "The remaining notes are on the crystal's structure and ground state.", "The magnetic order is undecided, since the lowest states are too close to rank with confidence. DFT often gives a metal weak moments that the real one lacks, so this one's may not be real."]}, "run_times": {"this_property": ["r²SCAN single point with band energies, 5 runs (12 atoms, 216 k-points, spin-polarised): from 44 s (bands at 52 k-points) to 99 s (bands at 320 k-points) on 16 vCPUs, summing to 6.1 min.", "BoltzTraP2, band interpolation and Boltzmann transport, 3 runs (12 atoms, 10 bands): from 2 s (52 irreducible k-points) to 3 s (366 irreducible k-points) on 4 vCPUs (Intel Xeon), summing to 7 s.", "Together these used 98 vCPU-minutes."]}}